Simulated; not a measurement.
{"formula": "Ba2RhPd3Sb4", "space_group": "P-4m2", "property": "Bader charges", "method": {"name": "r²SCAN, with Bader's analysis of the density", "program": "our DFT code", "known_error": "In our tests on over 100 crystals, our DFT code's and VASP's mean charges of an element differed by 0.01 e in the median, and by about 0.3 e at most, in perchlorates, where our DFT code's match a calculation with all the electrons."}, "notes": ["Sites are numbered by element in the order of the structure's list, and are given only where an element's atoms differ by 0.05 e or more.", "A Bader charge is not an oxidation state: in a salt it's usually smaller, and in an alloy it also counts how the atoms share the space.", "Our own script averages the atoms' charges, and gives any maximum of the density on a bond between two like atoms of a non-metal or metalloid to those atoms.", "Electrons between the atoms, as in an electride, count as an atom's unless the density has a maximum there.", "The values leave out spin–orbit coupling."], "values": {"mean_charges_e": {"Ba": 1.3, "Rh": -0.59, "Pd": -0.62, "Sb": -0.04}, "charges_of_unlike_sites_e": {"Pd1": -0.53, "Pd2": -0.66}, "mean_basin_volumes_Å3": {"Ba": 25.8, "Rh": 22.2, "Pd": 22.2, "Sb": 25.7}}, "structure": {"cell": {"a": 4.755, "c": 10.759}, "sites": [["Ba", "2g", 0, 0.5, 0.2467], ["Rh", "1a", 0, 0, 0], ["Pd", "1b", 0.5, 0.5, 0], ["Pd", "2g", 0, 0.5, 0.6261], ["Sb", "1c", 0.5, 0.5, 0.5], ["Sb", "1d", 0, 0, 0.5], ["Sb", "2g", 0, 0.5, 0.8828]], "relaxed_in": "r²SCAN", "starting_structure": "a calculated one from the Alexandria database"}, "ground_state": {"method": "r²SCAN", "program": "our DFT code", "energy_above_hull_meV_per_atom": 23, "magnetic_order": "none"}, "run_times": {"this_property": ["Our DFT code, r²SCAN single point with Bader charges (10 atoms, 384 k-points): 47 s on 4 vCPUs (AMD EPYC)."]}}